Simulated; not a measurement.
{"formula": "SrCaSe2", "space_group": "P4/nmm", "property": "point defect", "of": {"defect": "interstitial H"}, "method": {"name": "r²SCAN+rVV10 supercell at one k-point, searched from several starting structures in PBEsol, corrected for its size, and set against HSE06's band edges", "program": "VASP 6.6.1, with our DFT code for the band edges and the permittivity, and pydefect 0.10.1 for the correction", "known_error": "Hydrogen's levels were 0.07 eV from measured ones on average in eight semiconductors; formation energies were 0.5 eV off for Schottky and Frenkel pairs, nearly all in halides, and a like calculation of neutral oxygen vacancies was 0.8 eV off."}, "notes": ["Charges from +1 to −1 were calculated, in a supercell of 48 atoms whose images lie 9.6 Å apart. There, at one mean-value k-point, away from Γ, VASP relaxed twelve defect structures with PBEsol, and then, with r²SCAN+rVV10, the best at each charge that the defect held. A relaxation stops, often at its first step in the second functional, once it is predicted to gain under 4 meV more in the first or 8 meV in the second, and that gain is counted. One that runs out of steps may have up to 50 meV left. The size correction (after Kumagai and Oba) uses a static permittivity of 10.7 to 11.3 by axis.", "H₂ is taken as no richer than at 1000 K and 1 bar, and all else is at 0 K.", "Only its likeliest places were calculated, so a lower one may have been missed. Only the nearest neighbours are listed, so longer bonds may be left out. HSE06 often makes so wide a gap too narrow, by a few tenths of an eV or, in the widest, by over 2 eV, so levels may lie further from one edge or both than is given, and one just inside the true gap may be missed. The edges' error also passes into the formation energies of charged states, and of those with a shallow or localised carrier.", "The remaining notes are on the crystal's structure and ground state.", "The gap in r²SCAN+rVV10 is typically 20 to 30% too narrow, by our tests."], "caution": "The crystal's structure or ground state is in some doubt; see the notes after the results.", "structure": {"origin_choice": 2, "cell": {"a": 4.31, "c": 12.135}, "sites": [["Sr", "2c", 0.25, 0.25, 0.1284], ["Ca", "2c", 0.25, 0.25, 0.6216], ["Se", "2c", 0.25, 0.25, 0.3809], ["Se", "2c", 0.25, 0.25, 0.8688]], "relaxed_in": "r²SCAN+rVV10", "starting_structure": "a calculated one from the Open Quantum Materials Database"}, "values": {"host_band_gap_eV": 2.99, "stable_charges": [1, -1], "transition_levels": [{"charges": "+1/-1", "above_valence_band_eV": 1.62, "below_conduction_band_eV": 1.38}], "formation_energy_with_fermi_level_at_valence_band_top_eV": {"+1": 0.51, "0": 2.56, "-1": 3.75}, "formation_energy_with_fermi_level_in_mid_gap_eV": 2.01, "growth_for_these_energies": {"favours_the_defect": "most", "chemical_potentials_from_elements_at_0_K_eV": {"H": -0.71}, "in_equilibrium_with": ["H₂ gas at 1000 K and 1 bar"]}, "capture_of_a_carrier": {"charge_before": 0, "captures": "electron", "zero_phonon_line_eV": 1.8, "relaxation_energy_eV": 0.79, "mean_phonon_energy_meV": 18, "huang_rhys_factor": 43.6, "classical_barrier_to_nonradiative_capture_eV": 0.32, "emission_peak_if_radiative_eV": 1.01, "emission_width_at_300_K_eV": 0.49}}, "ground_state": {"method": "r²SCAN+rVV10", "program": "our DFT code", "energy_above_hull_meV_per_atom": 20, "magnetic_order": "none"}, "notes_on_the_results": {"notes": ["Aligned by the mean electrostatic potential, HSE06's valence-band top lies 0.30 eV below r²SCAN+rVV10's, and its conduction-band bottom 0.19 eV above r²SCAN+rVV10's, whose gap is 2.50 eV with the supercell's settings. Unless it is said below, a deep level stays put while those edges move, so its depth changes by that edge's shift.", "The level (+1/−1) takes more than one electron at once (negative U), and there the charge 0 lies 0.43 eV higher.", "At a charge of +1, it has 1 Se at 1.53 Å. At a charge of −1, it has 4 Sr at 2.45 Å and 4 Se at 2.89 Å.", "At a charge of 0 the defect can capture an electron from the conduction-band bottom, which frees 1.80 eV. The atoms then move, by 4.3 amu^½ Å in mass-weighted distance, and give 0.79 eV to phonons, so the emission peaks at 1.01 eV. Of that relaxation, 0.20 eV is the correction for the cell's size, mostly for the ions' polarisation beyond it. The motion and its forces are only those within the cell. By the forces that set off that motion, the phonons' mean energy is 18 meV, and so the Huang–Rhys factor is 44. That makes the band 0.28 eV wide at half its height in the cold, and 0.49 eV at 300 K. The two states' parabolas cross 0.32 eV up, which is the classical barrier to capture without light. Any error in HSE06's gap passes into these energies. This capture is at the level (0/−1), 1.19 eV above the valence-band top and 1.80 eV below the conduction-band bottom. That isn't among the levels above, since the state at a charge of 0 misses being stable by 0.43 eV where it comes nearest. In that state, with one unpaired electron and 43% of the atoms' spin on one H, it has 4 Sr at 2.61 Å and 4 Se at 2.74 Å. Stiff modes rule the phonons' mean energy, so the Huang–Rhys factor is a lower bound. In our tests in GaN, this method's emission peaks were 0.15 to 0.9 eV too low.", "The remaining notes are on the crystal's structure and ground state.", "Another structure of this formula, one from Alexandria in space group R-3m, lies 10 meV per atom below the crystal."]}, "run_times": {"this_property": ["Our DFT code, r²SCAN single point, 2 runs (8 atoms): 6 s (50 k-points) and 8 s (243 k-points) on 4 vCPUs (AMD EPYC).", "Our DFT code, r²SCAN single point with band energies, 4 runs (8 atoms): from 6 s (50 k-points, bands at 5 k-points) to 13 s (50 k-points, bands at 40 k-points) on 4 vCPUs (AMD EPYC), summing to 35 s.", "Our DFT code, HSE06 single point with band energies (8 atoms, 50 k-points, bands at 2 k-points): 43 s on 16 vCPUs (AMD EPYC).", "Our DFT code, r²SCAN DFPT Γ-point phonons, permittivity and Born charges with their ground state (8 atoms, 100 k-points, further k-points of its own for the field's response): 31 s on 16 vCPUs (AMD EPYC).", "pydefect, finite-size charge corrections, 14 runs: 2 to 3 s each on 4 vCPUs, summing to 30 s.", "Its runs, timed or not, include those on the perfect crystal, and any on an element, but not those behind its hull of competing phases."]}}